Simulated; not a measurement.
{"formula": "Zn2GeSiN4", "space_group": "P2_1", "property": "point defect", "of": {"defect": "Li on Zn's site", "site": ["Zn", "2a", 0.0787, 0, 0.3721]}, "method": {"name": "HSE06 supercell at one k-point, with the atoms held where r²SCAN left them after a search in PBEsol, and corrected for its size", "program": "VASP 6.6.1, with our DFT code for the band gap and the permittivities, and pydefect 0.10.1 for the correction", "known_error": "Only two deep acceptors' levels were checked, which were 0.06 and 0.13 eV deeper than measured; it binds localised holes less deeply than our study in r²SCAN, by up to 2 eV in the widest gaps."}, "notes": ["Charges from +1 to −1 were calculated, in a supercell of 64 atoms whose images lie 9.7 Å apart. There, at one mean-value k-point, away from Γ, VASP relaxed eleven defect structures with PBEsol, and then, with r²SCAN, the best at each charge that the defect held. A relaxation stops, often at its first step in the second functional, once it is predicted to gain under 4 meV more in the first or 8 meV in the second, and that gain is counted. One that runs out of steps may have up to 50 meV left. The size correction (after Kumagai and Oba) uses a static permittivity of 9.3 to 10.1 by axis. Of two sites it is on the one that is lowest at a charge of −1, by 0.02 eV in PBEsol. Its other charges were started only there, and on another site its levels may differ.", "Only the nearest neighbours are listed, so longer bonds may be left out.", "The remaining notes are on the crystal's structure and ground state.", "The gap in r²SCAN is typically 20 to 30% too narrow, by our tests."], "caution": "Some of these results are doubtful; see the notes after them.", "values": {"host_band_gap_eV": 4.16, "stable_charges": [0, -1], "further_charges_may_be_stable": true, "transition_levels": [{"charges": "0/-1", "above_valence_band_eV": 0.63, "below_conduction_band_eV": 3.53}]}, "structure": {"cell": {"a": 5.343, "b": 5.098, "c": 6.342, "beta": 90.25}, "sites": [["Zn", "2a", 0.0787, 0, 0.3721], ["Zn", "2a", 0.4106, 0.5009, 0.8788], ["Ge", "2a", 0.4245, 0.503, 0.3704], ["Si", "2a", 0.0742, -0.0011, 0.8786], ["N", "2a", 0.0573, 0.3423, 0.9035], ["N", "2a", 0.091, 0.4007, 0.3482], ["N", "2a", 0.3864, 0.8991, 0.8603], ["N", "2a", 0.4361, 0.8653, 0.3879]], "relaxed_in": "r²SCAN", "starting_structure": "a calculated one from the Materials Project"}, "ground_state": {"method": "r²SCAN", "program": "our DFT code", "energy_above_hull_meV_per_atom": 6, "magnetic_order": "none"}, "notes_on_the_results": {"notes": ["VASP then ran HSE06 on two of the defect's structures and on the perfect cell, with the atoms held. Those are the states that were stable in r²SCAN or might become so, and the hybrid hasn't tested any other charge. The valence-band top is the perfect cell's highest level, moved by r²SCAN's step from its k-point to the true top, and the gap of 4.2 eV is HSE06's by our DFT code.", "As the Fermi level rises through the gap, the defect's charge goes from 0 to −1. (0/−1) lies 0.63 eV above the valence-band top and 3.53 eV below the conduction-band bottom. No positive state was found to be stable in the gap (but no starting structure put a second hole into the first one's distortion).", "Counting from the valence-band top, the study from r²SCAN's energies, in the same gap, has (0/−1) at 0.74 eV. That study's energy at a charge of 0 isn't plain r²SCAN's, whose self-interaction tends to spread a carrier. The trapped hole's energy is taken from its orbital, as calculated in the same structure without that carrier.", "At a charge of −1, it has 4 N at 2.03 to 2.09 Å, where Zn had 4 N at 2.03 to 2.06 Å. At a charge of 0, with one unpaired electron and 61% of the atoms' spin on one N, it has 3 N at 1.97 to 2.03 Å, where Zn had 4 N at 2.03 to 2.06 Å (of which 1 N is now 2.45 Å away).", "With self-interaction taken out, the study in r²SCAN traps a hole 0.74 eV from the valence-band top, at a charge of 0. Methods can differ by half an eV or more on such a carrier, even on one structure.", "HSE06 often makes so wide a gap too narrow, by a few tenths of an eV or, in the widest, by over 2 eV, so levels may lie further from one edge or both than is given, and one just inside the true gap may be missed."]}, "run_times": {"this_property": ["Our DFT code, r²SCAN single point (16 atoms, 54 k-points): 17 s on 4 vCPUs (Intel Xeon Platinum 8259CL).", "Our DFT code, HSE06 single point with band energies (16 atoms, 36 k-points, bands at 3 k-points): 67 s on 16 vCPUs (Intel Xeon).", "Our DFT code, r²SCAN single point with band energies (16 atoms, 108 k-points, bands at 4 k-points): 25 s on 4 vCPUs (Intel Xeon 6975P-C).", "Our DFT code, r²SCAN DFPT Γ-point phonons, permittivity and Born charges with their ground state (16 atoms, 54 k-points, further k-points of its own for the field's response): 1.7 min on 4 vCPUs (Intel Xeon 6975P-C).", "pydefect, finite-size charge corrections, 17 runs: 1 to 3 s each on 4 vCPUs, summing to 37 s.", "Its runs, timed or not, include those on the perfect crystal, and the semilocal search for the defect's structures."]}}